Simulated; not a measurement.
{"formula": "Ba3GaAlSi2", "space_group": "Imm2", "property": "relaxed structure and formation energy", "method": {"name": "r²SCAN", "program": "dft", "known_error": "On alloys and other crystals with few anions or none in our tests, it missed measured formation enthalpies by 0.05 eV per atom and volumes by 1.5% on average. Its competing phases and elements may have used one too. Put on one zero, their energies agreed within 0.13 meV per atom in nine of ten, but about one magnetic run in fifty ended in another state."}, "notes": ["A learned potential took the relaxation's first steps, and DFT finished it. No distortion of lower symmetry was looked for, except any that an order of spins or orbitals brings, so the crystal may be unstable against one.", "The hull is built from a list of measured and predicted phases of these elements, in the same method. Most of those were relaxed by a learned potential and then loosely by DFT, which in a few left the potential's cell as it was.", "The states at the Fermi level are averaged over about 0.1 eV.", "A label such as Ba1 counts that element's sites, in the structure's order.", "Our list of phases has no other structure of this formula, so none was compared."], "values": {"formation_energy_eV_per_atom": -0.512, "energy_above_hull_meV_per_atom": 0, "cohesive_energy_eV_per_atom": 3.64, "band_gap_eV": 0.0, "states_at_fermi_level_per_eV_per_atom": 0.36, "unenhanced_sommerfeld_coefficient_mJ_per_K2_per_mol_of_atoms": 0.86, "density_g_per_cm3": 4.31, "volume_Å3_per_atom": 31.09, "magnetic_order": "none", "dimensions_of_bonding": 3, "is_polar": true, "nearest_neighbours_Å": {"Ga–Al": 2.53, "Al–Si": 2.54, "Ga–Si": 2.54, "Ba–Ga": 3.48, "Ba–Si": 3.48}, "neighbours": {"Ba1": "2 Ga at 3.48 Å, 5 Si (4 at 3.48 and 1 at 3.68 Å) and 8 Ba (2 at 4.17, 4 at 4.25 and 2 at 4.29 Å)", "Ba2": "5 Si (4 at 3.50 and 1 at 3.63 Å), 2 Al at 3.51 Å and 8 Ba (4 at 4.25, 2 at 4.28 and 2 at 4.29 Å)", "Ba3": "4 Ga at 3.56 Å, 4 Al at 3.58 Å, 4 Si (2 at 3.64 and 2 at 3.69 Å) and 6 Ba (2 at 4.17, 2 at 4.28 and 2 at 4.29 Å)", "Ga": "1 Al at 2.53 Å, 2 Si at 2.54 Å and 6 Ba (2 at 3.48 and 4 at 3.56 Å)", "Al": "1 Ga at 2.53 Å, 2 Si at 2.54 Å and 6 Ba (2 at 3.51 and 4 at 3.58 Å)", "Si1": "2 Ga at 2.54 Å (115° apart) and 7 Ba (4 at 3.48, 1 at 3.63 and 2 at 3.64 Å)", "Si2": "2 Al at 2.54 Å (115° apart) and 7 Ba (4 at 3.50, 1 at 3.68 and 2 at 3.69 Å)"}, "lowest_mixture_of_other_formulas": [{"formula": "Ba3Al2Si2", "space_group": "Immm", "share_of_atoms": 0.5, "formation_energy_eV_per_atom": -0.46, "structure_is_from": "the Materials Project"}, {"formula": "Ba3Ga2Si2", "space_group": "Immm", "share_of_atoms": 0.5, "formation_energy_eV_per_atom": -0.558, "structure_is_by_analogy": true}], "energy_above_that_mixture_meV_per_atom": -3}, "structure": {"cell": {"a": 4.289, "b": 5.118, "c": 19.833}, "sites": [["Ba", "2a", 0, 0, 0], ["Ba", "2a", 0, 0, 0.3673], ["Ba", "2b", 0, 0.5, 0.6805], ["Ga", "2b", 0, 0.5, 0.1189], ["Al", "2b", 0, 0.5, 0.2463], ["Si", "2a", 0, 0, 0.5502], ["Si", "2a", 0, 0, 0.8147]], "relaxed_in": "r²SCAN", "before_relaxation": {"source": "a calculated one from the Open Quantum Materials Database", "space_group": "Imm2", "cell": {"a": 4.299, "b": 5.106, "c": 19.958}, "sites": [["Ba", "2a", 0, 0, 0], ["Ba", "2a", 0, 0, 0.3686], ["Ba", "2b", 0, 0.5, 0.6822], ["Ga", "2b", 0, 0.5, 0.1197], ["Al", "2b", 0, 0.5, 0.2482], ["Si", "2a", 0, 0, 0.5504], ["Si", "2a", 0, 0, 0.8163]]}}, "notes_on_the_results": {"notes": ["The formation energy is relative to bcc Ba, α-Ga, fcc Al and diamond Si.", "The relaxed crystal is itself among the listed phases, one from OQMD.", "No lower state came from starting with parallel or opposed spins."]}, "run_times": {"relaxation_and_ground_state": ["The learned potential PET-MAD, first guess at the structure, which DFT may not use (7 atoms): 12 s on 4 vCPUs (Intel Xeon).", "r²SCAN single point, 9 runs (7 atoms): from 11 s (160 k-points, light settings) to 28 s (160 k-points, spin-polarised, light settings) on 4 vCPUs (AMD EPYC), summing to 2.8 min.", "r²SCAN single point, 4 runs (14 atoms, spin-polarised, light settings): from 15 s (98 k-points) to 24 s (120 k-points) on 16 vCPUs (AMD EPYC), summing to 73 s.", "r²SCAN relaxation (7 atoms, 240 k-points, 5 steps): 14 s on 16 vCPUs (AMD EPYC).", "r²SCAN single point with band energies (7 atoms, 200 k-points, bands at 220 k-points): 15 s on 16 vCPUs (AMD EPYC).", "Together these used 39 vCPU-minutes."]}}